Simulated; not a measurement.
{"formula": "MgZnS2", "space_group": "P-4m2", "property": "phonon spectrum", "method": {"name": "harmonic phonons by finite displacements in r²SCAN", "program": "The DFT code for the forces and phonopy 4.13 for the interpolation, with our own scripts for the force constants and sums", "known_error": "In our tests of r²SCAN on insulators without moments, the highest optical frequency at Γ, without any longitudinal shift, was typically 1.3% from the measured one (91 crystals) and the entropy at 298 K 1.2% (62), with nine in ten within about 6 and 4%, but one soft polar mode was 30% too low."}, "notes": ["The force constants are from frozen waves at 10 distinct wavevectors, on a superlattice that is at least 15 Å across.", "The LO–TO splitting is from Born charges and ε∞ found by perturbation theory with r²SCAN.", "The optical frequencies at Γ are without the shift of the longitudinal modes.", "The sums over the modes are given whether or not the crystal survives to each temperature, and leave out anharmonicity and thermal expansion.", "An instability between the calculated wavevectors could be missed, as could a weak one to a uniform strain.", "The Debye temperature is that of a Debye spectrum with the same mean frequency, and can lie far from the usual one, which rests on the sound waves.", "The dispersion's lines are in the reciprocal axes of the conventional cell, and run from Γ up to the wave that doubles the primitive cell. A point with * is interpolated, which is least sure for the lowest branches, and can make a real mode imaginary. At ζ = 0 the longitudinal modes have their shift for that direction.", "The remaining notes are on the crystal's structure and ground state.", "The gap in r²SCAN is typically 20 to 30% too narrow, by our tests."], "structure": {"cell": {"a": 3.901, "c": 5.545}, "sites": [["Mg", "1a", 0, 0, 0], ["Zn", "1c", 0.5, 0.5, 0.5], ["S", "2g", 0, 0.5, 0.2626]], "relaxed_in": "r²SCAN", "starting_structure": "a calculated one from the Materials Project"}, "values": {"has_imaginary_modes": false, "highest_frequency_cm-1": 424, "optical_frequencies_at_gamma_cm-1": [109, 109, 238, 272, 272, 310, 351, 351, 351], "highest_longitudinal_frequency_at_gamma_cm-1": 423, "frequencies_at_zone_boundary_cm-1": {"R": [67, 76, 80, 90, 217, 241, 267, 302, 312, 350, 355, 357], "Z": [68, 68, 106, 106, 132, 193, 270, 270, 321, 350, 350, 424], "X": [73, 99, 111, 137, 194, 228, 268, 287, 307, 347, 360, 378], "M": [91, 109, 109, 125, 252, 252, 281, 304, 307, 352, 352, 356], "A": [100, 136, 136, 152, 240, 240, 280, 290, 304, 344, 344, 369]}, "dispersion_cm-1": {"(ζ, 0, 0)": {"ζ = 0": [0, 0, 0, 109, 109, 238, 272, 301, 310, 351, 351, 403], "ζ = 1/8*": [22, 38, 62, 108, 125, 235, 271, 297, 313, 350, 351, 400], "ζ = 1/4*": [44, 73, 106, 109, 156, 230, 270, 291, 313, 350, 351, 393], "ζ = 3/8*": [64, 100, 102, 132, 182, 228, 268, 288, 309, 348, 357, 383], "ζ = 1/2": [73, 99, 111, 137, 194, 228, 268, 287, 307, 347, 360, 378]}, "(ζ, ζ, 0)": {"ζ = 0": [0, 0, 0, 109, 109, 238, 272, 301, 310, 351, 351, 403], "ζ = 1/8*": [44, 48, 78, 124, 125, 232, 275, 293, 315, 342, 356, 399], "ζ = 1/4": [82, 86, 114, 147, 175, 227, 278, 287, 316, 338, 358, 389], "ζ = 3/8*": [94, 105, 114, 136, 229, 243, 281, 292, 312, 345, 357, 370], "ζ = 1/2": [91, 109, 109, 125, 252, 252, 281, 304, 307, 352, 352, 356]}, "(0, 0, ζ)": {"ζ = 0": [0, 0, 0, 109, 109, 251, 272, 272, 310, 351, 351, 423], "ζ = 1/8*": [22, 22, 42, 109, 109, 244, 272, 272, 314, 351, 351, 422], "ζ = 1/4*": [44, 44, 82, 109, 109, 226, 271, 271, 319, 350, 350, 422], "ζ = 3/8*": [61, 61, 108, 108, 116, 205, 270, 270, 321, 350, 350, 423], "ζ = 1/2": [68, 68, 106, 106, 132, 193, 270, 270, 321, 350, 350, 424]}}, "density_of_states": {"bin_width_cm-1": 25, "percent_of_modes": [0, 1, 4, 11, 11, 5, 2, 3, 5, 7, 5, 11, 9, 7, 13, 4, 1]}, "mean_frequency_cm-1": 231, "mean_frequency_by_element_cm-1": {"Mg": 269, "Zn": 144, "S": 256}, "debye_temperature_of_the_mean_frequency_K": 444, "widest_gap_cm-1": 17, "branch_groups": [{"branches": 6, "range_cm-1": [0, 252], "kinetic_energy_percent": {"Zn": 43, "S": 35, "Mg": 22}}, {"branches": 3, "range_cm-1": [267, 321], "kinetic_energy_percent": {"S": 85, "Zn": 13}}, {"branches": 3, "range_cm-1": [338, 424], "kinetic_energy_percent": {"Mg": 54, "S": 45}}], "zero_point_energy_meV_per_atom": 43.0, "vibrational_free_energy_meV_per_atom": {"50 K": 43, "100 K": 40, "200 K": 26, "298 K": 2, "600 K": -111, "1000 K": -320}, "vibrational_entropy_J_per_K_mol_atoms": {"50 K": 2.4, "100 K": 8.0, "200 K": 18.9, "298 K": 27.3, "600 K": 43.6, "1000 K": 56.1}, "isochoric_heat_capacity_J_per_K_mol_atoms": {"50 K": 5.0, "100 K": 11.7, "200 K": 19.4, "298 K": 22.1, "600 K": 24.2, "1000 K": 24.7}, "isochoric_specific_heat_at_298_K_J_per_g_K": 0.576, "mean_on_site_force_constant_N_per_m": {"Mg": 120, "Zn": 103, "S": 141}, "rms_displacement_along_one_axis_at_298_K_Å": {"Mg": 0.108, "Zn": 0.109, "S": 0.099}, "rms_displacement_along_one_axis_at_0_K_Å": {"Mg": 0.059, "Zn": 0.048, "S": 0.052}, "rms_displacement_by_axis_at_298_K_Å": {"Mg": {"c": 0.108, "perpendicular to c": 0.108}, "Zn": {"c": 0.11, "perpendicular to c": 0.109}, "S": {"c": 0.098, "perpendicular to c": 0.099}}}, "ground_state": {"method": "r²SCAN", "program": "dft", "energy_above_hull_meV_per_atom": 31, "magnetic_order": "none"}, "notes_on_the_results": {"notes": ["The zone's boundary is listed only where a wave doubles the cell. The softest mode there has 74% of its kinetic energy on Zn and 26% on S, and moves the atoms mostly perpendicular to c. Zn moves furthest."]}, "run_times": {"this_property": ["r²SCAN single point, 23 runs: from 7 s (4 atoms, 256 k-points) to 22 s (8 atoms, 128 k-points) on 4 vCPUs (AMD EPYC), summing to 6.3 min.", "r²SCAN single point, 21 runs (16 atoms, 64 k-points): 6 to 14 s each on 16 vCPUs (AMD EPYC), summing to 3.6 min.", "r²SCAN DFPT permittivity and Born charges with their ground state (4 atoms, 96 k-points, further k-points of its own for the field's response): 17 s on 4 vCPUs (Intel Xeon Platinum 8488C).", "phonopy, phonon spectrum and thermal properties from given force constants (4 atoms): 2 s on 4 vCPUs (Intel Xeon).", "phonopy, phonon density of states from given force constants (4 atoms): 2 s on 4 vCPUs (Intel Xeon).", "phonopy, phonon dispersion from given force constants (4 atoms): 2 s on 4 vCPUs (Intel Xeon).", "Together these used 85 vCPU-minutes."]}}